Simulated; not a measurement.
{"formula": "Ag0.5Hf0.5", "space_group": "P6_3/mmc", "property": "random alloy", "of": {"alloy": "Ag1-xHfx", "x": 0.5}, "method": {"name": "r²SCAN on a special quasirandom cell of 60 atoms, at 0 K and without the entropy of mixing", "program": "The DFT code, and icet 4.0 for the arrangement", "known_error": "In our tests on eight alloys of two metals, the mixing energy missed the measured or fitted one by 17 meV per atom on average, and by 48 in Cu–Au."}, "notes": ["Neither end member was found to have moments, and the cell was calculated without spin.", "The distances are means over each shared site's 12 nearest atoms.", "The formation energy is relative to fcc Ag and hcp Hf."], "values": {"mixing_energy_meV_per_atom": 120.3, "interaction_parameter_eV_per_shared_site": 0.481, "formation_energy_eV_per_atom": 0.122, "density_g_per_cm3": 12.19, "volume_Å3_per_atom": 19.51, "volume_above_vegards_law_percent": -1.1, "mean_nearest_neighbour_distances_Å": {"Ag–Ag": 2.99, "Ag–Hf": 3.03, "Hf–Hf": 3.06}}, "structure": {"cell": {"a": 3.028, "c": 4.915}, "sites": [[{"Ag": 0.5, "Hf": 0.5}, "2c", "1/3", "2/3", 0.25]], "relaxed_in": "r²SCAN", "starting_structure": "one between the relaxed Ag and Hf, both begun in the structure of Ag, which is a measured one from the Crystallography Open Database"}, "ground_state": {"method": "r²SCAN", "program": "dft", "energy_above_hull_meV_per_atom": 232}, "notes_on_the_results": {"notes": ["Among measured and predicted phases the hull is of HfAg (P4/nmm), and lies 112 meV per atom below the end members in this structure, from which the mixing energy is taken.", "The mixing energy takes the end members on the cell's own k-points, and would be 120.2 meV per atom with them on their usual meshes. In our tests on small cells of metals, the k-points left errors of up to 4 meV per atom in the mixing energy.", "The structure is the supercell's average, in Ag's symmetry, and the atoms lie up to 0.24 Å from its sites. A learned potential took the relaxation's first steps, and DFT finished it.", "The crystal lies 232 meV per atom above another structure of this formula, one from the Materials Project in space group P4/nmm. That structure has a formation energy of −0.110 eV per atom and 19.3 Å³ per atom, and is listed with 4 atoms in its primitive cell. On its own mesh of k-points, that structure's gap is zero in r²SCAN. The Materials Project or the COD lists a sample in that space group."]}, "run_times": {"this_property": ["r²SCAN single point, 3 runs (2 atoms): from 5 s (320 k-points, spin-polarised) to 5 s (2,025 k-points, light settings) on 4 vCPUs (AMD EPYC), summing to 15 s.", "r²SCAN relaxation, 2 runs (2 atoms): 9 s (3,179 k-points, 5 steps) and 18 s (7,406 k-points, 7 steps) on 4 vCPUs (Intel Xeon).", "r²SCAN single point with band energies (2 atoms, 1,568 k-points, bands at 468 k-points): 5 s on 4 vCPUs (AMD EPYC).", "The learned potential PET-MAD, first guess at the structure, which DFT may not use (2 atoms): 11 s on 4 vCPUs (AMD EPYC).", "r²SCAN single point, 6 runs (2 atoms): from 5 s (245 k-points, spin-polarised) to 51 s (3,000 k-points) on 4 vCPUs (AMD EPYC), summing to 1.7 min.", "r²SCAN single point (60 atoms, 100 k-points): 6.8 min on 16 vCPUs (AMD EPYC).", "r²SCAN relaxation, 4 runs (2 atoms): from 5 s (847 k-points, 2 steps) to 14 s (5,733 k-points, 4 steps) on 4 vCPUs (AMD EPYC), summing to 37 s.", "r²SCAN relaxation (60 atoms, 48 k-points, 7 steps): 12 min on 16 vCPUs (AMD EPYC).", "r²SCAN single point with band energies (2 atoms, 1,152 k-points, bands at 356 k-points): 7 s on 4 vCPUs (AMD EPYC).", "The learned potential PET-MAD, relaxations of the shaken end members, with the choice of their supercell (60 atoms): 28 s on 4 vCPUs (AMD EPYC).", "icet and the learned potential PET-MAD, search for a special quasirandom structure, and its relaxation to start DFT from (60 atoms): 51 s on 4 vCPUs (AMD EPYC).", "Together these used 5.2 vCPU-hours.", "Its runs, timed or not, include those on its pure end members."]}}